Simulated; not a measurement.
{"formula": "K2Ge(IO3)6", "space_group": "R-3", "property": "phonon spectrum", "method": {"name": "harmonic phonons by finite displacements in r²SCAN", "program": "The DFT code for the forces and phonopy 4.13 for the interpolation, with our own scripts for the force constants and sums", "known_error": "In our tests of r²SCAN on insulators without moments, the highest optical frequency at Γ, without any longitudinal shift, was typically 1.3% from the measured one (91 crystals) and the entropy at 298 K 1.2% (62), with nine in ten within about 6 and 4%, but one soft polar mode was 30% too low."}, "notes": ["The force constants are from frozen waves at 4 distinct wavevectors, on a superlattice that is at least 14 Å across.", "The LO–TO splitting is from Born charges and ε∞ found by perturbation theory with r²SCAN.", "The optical frequencies at Γ are without the shift of the longitudinal modes.", "The sums over the modes are given whether or not the crystal survives to each temperature, and leave out anharmonicity and thermal expansion.", "An instability between the calculated wavevectors could be missed, as could a weak one to a uniform strain.", "The Debye temperature is that of a Debye spectrum with the same mean frequency, and can lie far from the usual one, which rests on the sound waves.", "The dispersion's lines are in the reciprocal axes of the conventional cell, and run from Γ up to the wave that doubles the primitive cell. A point with * is interpolated, which is least sure for the lowest branches, and can make a real mode imaginary. At ζ = 0 the longitudinal modes have their shift for that direction.", "Wavevectors q are in the reciprocal axes of the conventional cell.", "The values leave out spin–orbit coupling.", "The remaining notes are on the crystal's structure and ground state.", "The gap in r²SCAN is typically 20 to 30% too narrow, by our tests."], "values": {"has_imaginary_modes": false, "highest_frequency_cm-1": 833, "optical_frequencies_at_gamma_cm-1": [59, 67, 67, 78, 86, 86, 88, 88, 97, 98, 109, 117, 117, 128, 128, 128, 134, 135, 135, 136, 136, 145, 157, 170, 177, 177, 178, 178, 204, 209, 209, 224, 224, 247, 247, 248, 273, 275, 275, 279, 306, 306, 312, 317, 317, 328, 328, 348, 357, 357, 361, 368, 368, 388, 447, 460, 460, 461, 461, 483, 606, 606, 666, 666, 690, 737, 740, 746, 746, 748, 756, 756, 790, 790, 797, 802, 818, 818], "highest_longitudinal_frequency_at_gamma_cm-1": 833, "frequencies_at_zone_boundary_cm-1": {"q = (1/2, 0, 1/2)": [36, 40, 48, 52, 64, 70, 82, 83, 87, 92, 98, 99, 100, 104, 108, 117, 119, 123, 124, 129, 130, 139, 143, 147, 149, 161, 164, 165, 179, 186, 196, 200, 202, 206, 216, 220, 240, 250, 260, 267, 273, 274, 289, 294, 305, 315, 317, 326, 338, 344, 350, 353, 364, 364, 370, 378, 384, 450, 458, 462, 464, 473, 489, 602, 628, 650, 680, 699, 735, 741, 750, 753, 753, 766, 781, 789, 796, 802, 811, 816, 820], "q = (0, 0, 3/2)": [49, 49, 68, 72, 72, 74, 74, 85, 90, 94, 94, 100, 102, 102, 108, 108, 116, 119, 126, 129, 129, 135, 135, 136, 162, 162, 167, 167, 170, 178, 186, 192, 192, 194, 219, 219, 249, 249, 256, 267, 269, 274, 274, 284, 284, 336, 336, 338, 345, 345, 353, 354, 364, 364, 379, 379, 381, 453, 453, 458, 473, 483, 483, 630, 630, 648, 648, 713, 742, 748, 748, 750, 750, 776, 783, 783, 801, 804, 804, 808, 819], "q = (0, 1/2, 1)": [51, 52, 58, 61, 65, 73, 83, 87, 89, 95, 98, 100, 100, 105, 105, 108, 112, 124, 126, 128, 130, 134, 138, 142, 153, 155, 164, 170, 177, 185, 191, 195, 201, 205, 215, 217, 244, 247, 257, 259, 277, 278, 280, 285, 299, 316, 328, 330, 339, 347, 350, 352, 368, 371, 375, 379, 382, 448, 458, 464, 468, 480, 488, 606, 643, 646, 667, 704, 734, 738, 745, 754, 766, 768, 779, 783, 796, 804, 810, 811, 822]}, "dispersion_cm-1": {"(ζ, 0, 0)": {"ζ = 0": [0, 0, 0, 59, 67, 67, 78, 86, 88, 88, 94, 97, 98, 109, 117, 124, 128, 128, 128, 134, 135, 136, 136, 140, 145, 157, 170, 177, 178, 178, 189, 204, 209, 210, 224, 224, 247, 248, 255, 273, 275, 275, 279, 306, 312, 317, 317, 325, 329, 345, 348, 357, 357, 361, 368, 380, 388, 447, 460, 460, 461, 483, 490, 606, 606, 666, 690, 721, 737, 740, 746, 749, 756, 756, 761, 790, 797, 802, 804, 818, 818], "ζ = 3/4*": [47, 51, 57, 63, 70, 71, 78, 86, 88, 90, 95, 97, 101, 104, 110, 113, 114, 121, 124, 126, 128, 138, 145, 146, 154, 156, 163, 173, 176, 178, 185, 196, 200, 203, 214, 220, 247, 252, 256, 267, 270, 277, 280, 288, 290, 325, 328, 333, 339, 345, 352, 356, 360, 363, 378, 381, 382, 453, 454, 457, 475, 479, 486, 611, 629, 650, 669, 706, 735, 738, 743, 755, 762, 768, 777, 786, 798, 804, 808, 813, 822], "ζ = 3/2": [51, 52, 58, 61, 65, 73, 83, 87, 89, 95, 98, 100, 100, 105, 105, 108, 112, 124, 126, 128, 130, 134, 138, 142, 153, 155, 164, 170, 177, 185, 191, 195, 201, 205, 215, 217, 244, 247, 257, 259, 277, 278, 280, 285, 299, 316, 328, 330, 339, 347, 350, 352, 368, 371, 375, 379, 382, 448, 458, 464, 468, 480, 488, 606, 643, 646, 667, 704, 734, 738, 745, 754, 766, 768, 779, 783, 796, 804, 810, 811, 822]}, "(ζ, ζ, 0)": {"ζ = 0": [0, 0, 0, 59, 67, 67, 78, 86, 88, 88, 94, 97, 98, 109, 117, 124, 128, 128, 128, 134, 135, 136, 136, 140, 145, 157, 170, 177, 178, 178, 189, 204, 209, 210, 224, 224, 247, 248, 255, 273, 275, 275, 279, 306, 312, 317, 317, 325, 329, 345, 348, 357, 357, 361, 368, 380, 388, 447, 460, 460, 461, 483, 490, 606, 606, 666, 690, 721, 737, 740, 746, 749, 756, 756, 761, 790, 797, 802, 804, 818, 818], "ζ = 1/3*": [38, 41, 53, 61, 72, 74, 81, 84, 88, 92, 93, 96, 104, 105, 107, 111, 114, 122, 127, 129, 131, 136, 142, 146, 151, 157, 164, 173, 176, 186, 194, 198, 200, 207, 215, 217, 244, 247, 257, 265, 270, 281, 284, 291, 296, 317, 324, 329, 339, 346, 350, 354, 365, 368, 376, 379, 382, 450, 456, 462, 468, 480, 489, 606, 629, 652, 682, 701, 735, 737, 746, 753, 762, 766, 774, 790, 794, 802, 807, 815, 821], "ζ = 1/2": [51, 52, 58, 61, 65, 73, 83, 87, 89, 95, 98, 100, 100, 105, 105, 108, 112, 124, 126, 128, 130, 134, 138, 142, 153, 155, 164, 170, 177, 185, 191, 195, 201, 205, 215, 217, 244, 247, 257, 259, 277, 278, 280, 285, 299, 316, 328, 330, 339, 347, 350, 352, 368, 371, 375, 379, 382, 448, 458, 464, 468, 480, 488, 606, 643, 646, 667, 704, 734, 738, 745, 754, 766, 768, 779, 783, 796, 804, 810, 811, 822]}, "(0, 0, ζ)": {"ζ = 0": [0, 0, 0, 59, 67, 67, 86, 86, 88, 88, 90, 98, 105, 109, 117, 117, 128, 128, 128, 135, 135, 136, 136, 144, 145, 159, 170, 177, 177, 178, 178, 204, 209, 209, 224, 224, 247, 247, 250, 273, 275, 275, 279, 306, 306, 317, 317, 327, 329, 329, 348, 357, 357, 361, 368, 368, 397, 447, 460, 460, 461, 461, 492, 606, 606, 666, 666, 694, 740, 746, 746, 749, 756, 756, 790, 790, 797, 802, 818, 818, 833], "ζ = 3/4*": [45, 45, 62, 64, 64, 67, 76, 76, 78, 98, 99, 99, 105, 107, 107, 116, 116, 116, 127, 132, 132, 138, 142, 142, 158, 161, 161, 172, 176, 177, 177, 199, 199, 205, 219, 219, 251, 251, 256, 267, 274, 279, 279, 290, 290, 324, 328, 328, 338, 338, 350, 358, 358, 362, 377, 377, 387, 453, 454, 454, 477, 477, 483, 614, 614, 662, 662, 703, 736, 736, 741, 760, 760, 763, 784, 784, 799, 806, 812, 812, 826], "ζ = 3/2": [49, 49, 68, 72, 72, 74, 74, 85, 90, 94, 94, 100, 102, 102, 108, 108, 116, 119, 126, 129, 129, 135, 135, 136, 162, 162, 167, 167, 170, 178, 186, 192, 192, 194, 219, 219, 249, 249, 256, 267, 269, 274, 274, 284, 284, 336, 336, 338, 345, 345, 353, 354, 364, 364, 379, 379, 381, 453, 453, 458, 473, 483, 483, 630, 630, 648, 648, 713, 742, 748, 748, 750, 750, 776, 783, 783, 801, 804, 804, 808, 819]}}, "density_of_states": {"bin_width_cm-1": 50, "percent_of_modes": [2, 13, 15, 10, 7, 8, 7, 8, 0, 7, 0, 0, 3, 3, 5, 7, 5]}, "mean_frequency_cm-1": 338, "mean_frequency_by_element_cm-1": {"K": 117, "Ge": 264, "I": 194, "O": 415}, "debye_temperature_of_the_mean_frequency_K": 649, "widest_gap_cm-1": 110, "branch_groups": [{"branches": 36, "range_cm-1": [0, 225], "kinetic_energy_percent": {"O": 41, "I": 40, "K": 17}}, {"branches": 21, "range_cm-1": [240, 397], "kinetic_energy_percent": {"O": 85}}, {"branches": 6, "range_cm-1": [447, 492], "kinetic_energy_percent": {"O": 85}}, {"branches": 5, "range_cm-1": [602, 721], "kinetic_energy_percent": {"O": 95}}, {"branches": 13, "range_cm-1": [734, 833], "kinetic_energy_percent": {"O": 90, "I": 10}}], "zero_point_energy_meV_per_atom": 62.9, "vibrational_free_energy_meV_per_atom": {"50 K": 63, "100 K": 60, "200 K": 47, "298 K": 27, "600 K": -72, "1000 K": -259}, "vibrational_entropy_J_per_K_mol_atoms": {"50 K": 2.5, "100 K": 7.4, "200 K": 16.5, "298 K": 23.6, "600 K": 38.6, "1000 K": 50.7}, "isochoric_heat_capacity_J_per_K_mol_atoms": {"50 K": 4.7, "100 K": 10.0, "200 K": 16.1, "298 K": 19.4, "600 K": 23.1, "1000 K": 24.2}, "isochoric_specific_heat_at_298_K_J_per_g_K": 0.436, "mean_on_site_force_constant_N_per_m": {"K": 35, "Ge": 377, "I": 572, "O": 217}, "rms_displacement_along_one_axis_at_298_K_Å": {"K": 0.138, "Ge": 0.089, "I": 0.091, "O": 0.121}, "rms_displacement_along_one_axis_at_0_K_Å": {"K": 0.064, "Ge": 0.037, "I": 0.036, "O": 0.064}, "rms_displacement_by_axis_at_298_K_Å": {"K": {"c": 0.149, "perpendicular to c": 0.132}, "Ge": {"c": 0.096, "perpendicular to c": 0.085}, "I": {"c": 0.094, "perpendicular to c": 0.09}, "O": {"c": 0.122, "perpendicular to c": 0.121}}}, "structure": {"cell": {"a": 11.167, "c": 11.394}, "sites": [["K", "6c", 0, 0, 0.3244], ["Ge", "3a", 0, 0, 0], ["I", "18f", 0.0208, 0.4104, 0.7742], ["O", "18f", 0.0532, 0.5716, 0.3611], ["O", "18f", 0.0641, 0.5362, 0.1205], ["O", "18f", 0.0794, 0.1556, 0.1013]], "relaxed_in": "r²SCAN", "starting_structure": "a measured one from the Crystallography Open Database"}, "ground_state": {"method": "r²SCAN", "program": "dft", "energy_above_hull_meV_per_atom": 0, "magnetic_order": "none"}, "notes_on_the_results": {"notes": ["The zone's boundary is listed only where a wave doubles the cell. The softest mode there has 59% of its kinetic energy on I and 24% on O, and moves the atoms mostly perpendicular to c."]}, "run_times": {"this_property": ["r²SCAN single point, 29 runs (27 atoms, 24 k-points): 25 to 36 s each on 4 vCPUs, summing to 15 min.", "r²SCAN single point, 99 runs (54 atoms, 12 k-points): 11 to 32 s each on 16 vCPUs, summing to 26 min.", "r²SCAN DFPT permittivity and Born charges with their ground state (27 atoms, 3×3×3 k-mesh, further k-points of its own for the field's response): 32 s on 16 vCPUs (AMD EPYC).", "phonopy, phonon spectrum and thermal properties from given force constants (27 atoms): 6 s on 4 vCPUs (AMD EPYC).", "phonopy, phonon density of states from given force constants (27 atoms): 4 s on 4 vCPUs (AMD EPYC).", "phonopy, phonon dispersion from given force constants (27 atoms): 2 s on 4 vCPUs (AMD EPYC).", "Together these used 8.1 vCPU-hours."]}}